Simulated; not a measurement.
{"fragment": "CH3CHC", "formula": "C3H4", "face": "CsCl-type RuSi(110)", "about": "Part of a network of reactions for the thermal atomic layer deposition of RuSi on itself. The slab was cut from the crystal at rev-vdW-DF2's lattice (a = 2.931 Å), and is 6.3 Å thick, with its lowest 50% of atoms held and Ru and Si outermost. In rev-vdW-DF2 it had the lowest surface energy of 8 endings of 5 low-index faces that aren't polar, each in its smallest cell, at chemical potentials midway between those of the film's equilibria with its two neighbouring solids. In rev-vdW-DF2's tests of this slab with Cl, CO and an adatom, a finer k-mesh than the energies' moved an energy of adsorption by up to 0.03 eV (1.5%), a wider cell (where the site was the same) by 0.02 eV (1.1%), and more held layers by 0.04 eV (2.2%), where the percentages are of those energies' mean size. The film is taken to be this form of the crystal, though it may grow in another, or be amorphous.", "method": "Plane-wave PAW DFT. rev-vdW-DF2 made the structures and vibrations, from starts that learned potentials proposed, and r²SCAN+rVV10, optB88-vdW and RPBE are single points on those structures. optB88-vdW is close kin to rev-vdW-DF2, so their agreement shows little, and RPBE has no dispersion, so it binds large fragments too weakly. A star marks what is adsorbed. Each fragment is alone in its cell on a clean face, where a film that grows is crowded and rough. Energies are electronic, with no zero-point energy unless they say so. The slab is Ru32Si32, with its lowest 32 atoms held, in a cell of 0.97 nm² by 22.5 Å, with a dipole correction. Its k-mesh is 2×2 shifted for structures and 3×3 for energies, which are extrapolated from a Gaussian smearing of 0.2 eV. Each energy had a search for lower electronic states. rev-vdW-DF2's also tested for a magnet, and the other methods have spin only where it found one. Free molecules and solids were relaxed in rev-vdW-DF2 too, in cells and meshes of their own, and each method has one cutoff for them and the slab. Atoms count as bonded within 1.22 times the sum of their covalent radii plus 0.1 Å, and hollows of different stacking aren't told apart. Wavenumbers are with the slab held still, so by the reduced mass the stretch of a bond to one of its atoms is too low, by up to about half where that atom is much the lighter.", "search": "The learned potential PET-MAD relaxed 112 starts, which were made by docking it at random sites. It then tried 64 changes to the lowest. Another learned potential relaxed 144 more starts. DFT relaxed 3 of the proposed structures.", "known_errors": ["Against 9 binding energies of H, O and small molecules on Ru, Rh and Ir, derived from measurements, the mean absolute error was 0.33 eV (29% of the mean size) in rev-vdW-DF2, 0.49 (43%) in r²SCAN+rVV10, 0.33 (29%) in optB88-vdW and 0.29 (25%) in RPBE. In rev-vdW-DF2, all of them were too strong. RPBE's error is mostly that of NH₃ and two alkanes, which it binds too weakly or not at all. In rev-vdW-DF2, 7 differences between them of over 0.2 eV (0.61 on average) were 25% off, and 100% had the right sign. So rev-vdW-DF2 missed our pass mark (0.2 eV and 25%, with differences under 50% off and 85% right in sign). Trends between faces are barely tested. No measured case had a halogen, a precursor or a large ligand, or was on Mo or a compound.", "A random 75 early fragments were searched again, about three times as hard and from another seed. In rev-vdW-DF2 that found a state over 0.1 eV lower (3% of a mean formation energy) in 6 of them, by at most 0.8 eV. The larger ones among them had had about 50 to 65 starts on PET-MAD, where later ones have 112."], "formation_energy_eV": {"reaction": "3 CH4(g) → CH3CHC* + 4 H2(g)", "rev-vdW-DF2": 2.66, "r²SCAN+rVV10": 2.98, "optB88-vdW": 2.67, "RPBE": 3.75, "range": "1.09 eV, 36% of their mean size (0.32 eV without RPBE)", "signs": "agree"}, "in_rev-vdW-DF2": {"bonded": "C to 2 Ru and 1 Si; C to 1 Ru", "bonds_to_the_slab_Å": {"C1–Si(s)": [1.84], "C1–Ru(s)": [2.07, 2.16], "C2–Ru(s)": [2.32]}, "own_bonds_Å": {"C1–C2": 1.41, "C2–H3": 1.1, "C2–C4": 1.51, "C4–H5": 1.1, "C4–H6": 1.1, "C4–H7": 1.1}, "bader_charge_e": -1.02, "bader_charges_e": {"C1": -1.03, "C2": -0.07, "H3": 0.02, "C4": 0.04, "H5": 0.01, "H6": 0.0, "H7": 0.01}, "work_function_eV": {"clean": 5.14, "with_it": 4.78}, "d_band_centre_of_the_bonded_atoms_when_clean_eV": -1.33, "largest_move_of_a_slab_atom_Å": 0.31, "wavenumbers_cm-1": "103 130 209 284 300 391 486 637 842 916 1007 1055 1237 1350 1382 1418 1440 2916 2973 2984 3017", "poses_and_their_eV_above_it_on_the_structures_mesh": [["C to 2 Ru and 1 Si; C to 1 Ru", 0.0], ["C to 2 Ru and 1 Si; C to 1 Ru", 0.02], ["C to 1 Ru and 2 Si; C to 1 Ru", 0.67]], "structure_Å": "C1 0.00 0.00 1.10; C2 -0.14 -0.98 2.09; H3 -1.16 -1.13 2.49; C4 0.94 -1.41 3.04; H5 0.84 -0.85 3.98; H6 1.95 -1.22 2.64; H7 0.87 -2.48 3.29; Si(s) -1.27 0.82 0.05; Ru(s) -0.06 -1.80 -0.08; Ru(s) 1.60 0.55 -0.09"}, "run_times": ["a search for a fragment's poses with the learned potential PET-MAD (71 atoms): 442 s on 16 vCPUs (AMD EPYC).", "relaxations with a learned potential, and not DFT (71 atoms): 22 s on one shared H100.", "rev-vdW-DF2 relaxation of a slab, 4 runs (64 to 71 atoms): 22 to 72 s each on 16 vCPUs (AMD EPYC).", "rev-vdW-DF2 single point on a slab, with a search for lower electronic states, 3 runs (64 to 71 atoms): 13 to 241 s each on 16 vCPUs (AMD EPYC).", "r²SCAN+rVV10 single point on a slab, with a search for lower electronic states, 2 runs (64 to 71 atoms): 57 to 75 s each on 16 vCPUs (AMD EPYC).", "optB88-vdW single point on a slab, with a search for lower electronic states, 2 runs (64 to 71 atoms): 25 to 29 s each on 16 vCPUs (AMD EPYC).", "RPBE single point on a slab, with a search for lower electronic states, 2 runs (64 to 71 atoms): 15 to 20 s each on 16 vCPUs (AMD EPYC).", "rev-vdW-DF2 force constants of an adsorbate by finite differences in the DFT code, 2 runs (71 atoms): 157 to 205 s each on 16 vCPUs (AMD EPYC)."]}